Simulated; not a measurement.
{"formula": "Mn5Co", "space_group": "Cmmm", "property": "phonon-limited electrical resistivity", "method": {"name": "An attempt at harmonic phonons and their coupling to each spin's electrons by linear response in PBEsol, without spin–orbit coupling, and then at the Boltzmann equation with the spins held as they came out, whose result our own script scales to the converged plasma energies", "program": "dft"}, "notes": ["Its metals are perfectly ordered here, and a real alloy of them may not be. The resistivity is the ordered model's. Scattering by disorder is left out, and can far outweigh the phonons', so the disordered alloy's may be many times higher.", "Magnons and disorder of the spins are left out. They add to the resistivity and mix the two spins' currents, the more so the nearer the ordering temperature is, which isn't calculated here.", "These numbers are for spins that are held in order, which can itself make directions differ. If the real crystal orders only below 300 K, or not at all, then at 300 K its current isn't polarised, and any disordered moments may scatter more than the phonons do.", "It's in PBEsol since we don't run r²SCAN's linear response on magnets.", "The remaining notes are on the crystal's structure and ground state.", "r²SCAN puts the magnetic metals Cr, Fe and Co too low in energy beside many of their compounds, so one that has been made can seem unstable, most of all where that element is among its competing phases.", "r²SCAN can give a metal moments that are too large, or that the real one lacks, and can choose the wrong order.", "r²SCAN's large moments on Mn made several metals' volumes over 5% too large in our tests."], "caution": "Some of these results are doubtful; see the notes after them.", "values": {"resistivity_300K_microohm_cm": null}, "structure": {"cell": {"a": 4.245, "b": 9.043, "c": 4.244}, "sites": [["Mn", "2a", 0, 0, 0], ["Mn", "4i", 0, 0.3375, 0], ["Mn", "4j", 0, 0.1666, 0.5], ["Co", "2c", 0.5, 0, 0.5]], "relaxed_in": "r²SCAN", "starting_structure": "a calculated one from the Alexandria database"}, "ground_state": {"method": "r²SCAN", "program": "dft", "energy_above_hull_meV_per_atom": 52, "magnetic_order": "antiferromagnetic"}, "notes_on_the_results": {"notes": ["No value is given. PBEsol loses or turns 67% of its moments, so the response would be of another state than the ground state's. Either state may be the real one.", "PBEsol relaxes it to a rather different crystal. The run's numbers follow all the same. They may be far off.", "The DFT code relaxed the crystal again in PBEsol, starting from the ground state's magnetic order, where its volume is 22.7% smaller and its cell's proportions change by 40%. The moments within its atoms' spheres are 67% below the ground state's. Linear response gave its harmonic phonons and their coupling to each spin's electrons, on a mesh that stands for a supercell 13 Å wide.", "With the spins held as they came out, the Boltzmann equation gives a perfect crystal 29.6 μΩ cm from phonons at 300 K, as the inverse of its mean conductivity. It is 26.5 along a, 37.7 along b and 27.1 along c. The mean free path, weighted by the current, is 2.57 nm. That is so short that a real crystal's resistivity would begin to saturate.", "Carriers, in PBEsol: those of each spin have a plasma energy of 3.79 eV and 0.53 states per eV per atom, with λ = 0.74 and λ_tr = 0.80. λ_tr counts each collision by how much it turns the current.", "The two spins conduct alike along every direction, so the current isn't polarised.", "By Drude's formula, the resistivity is scaled from the plasma energies on the Fermi surface's mesh to the converged ones. On half as many points along each axis of that mesh, it differs by up to 2%. For any spin that carries much of the current, the full mesh's density of states is within 3% of the converged one. The phonons' own mesh wasn't refined. At q = (0, 0.5, 0), q = (0, 0.5, 0.5), q = (0.5, 0, 0), q = (0.5, 0, 0.5), q = (0.5, 0.5, 0) and q = (0.5, 0.5, 0.5) in the reciprocal axes of the cell that is given, where a distortion would double the magnetic cell, the phonons are merely interpolated, so an instability there could be missed.", "The remaining notes are on the crystal's structure and ground state.", "The crystal's relaxation moved far from the starting structure."], "on_the_method": {"known_error": "It leaves out magnons and disorder of the spins, and in our tests it gave 0.24 to 0.79 times the measured resistivities of seven magnets that are ordered at 300 K, and Fe's current a polarisation of 21%, against 77% measured in a film (arXiv:2412.20531). Those runs had passed the checks that this one failed."}}, "run_times": {"this_property": ["PBEsol single point, 2 runs (12 atoms, spin-polarised): 6 s (60 k-points) and 58 s (672 k-points) on 4 vCPUs.", "PBEsol relaxation (12 atoms, 216 k-points, spin-polarised, 14 steps): 5 s on one H100 GPU.", "PBEsol relaxation (12 atoms, 324 k-points, spin-polarised, 7 steps): 49 s on 4 vCPUs (Intel Xeon Platinum 8175M).", "PBEsol DFPT electron–phonon coupling with its ground state and Boltzmann resistivity (12 atoms, 324 k-points, 12-point q-mesh, 6,144-point fine k- and q-mesh, spin-polarised): 2.5 h on 60 vCPUs (Intel Xeon).", "Together these used 149 vCPU-hours and 5 s of an H100."]}}